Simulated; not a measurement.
{"formula": "CuFeIO6", "space_group": "Pc", "property": "effective masses", "method": {"name": "r²SCAN without spin–orbit coupling or phonons, as the bare bands' conductivity masses, averaged over each edge's carriers at 300 K", "program": "The DFT code and BoltzTraP2 26.3.1"}, "notes": ["A carrier's mass is the harmonic mean over directions.", "The distance to the next band is the least at one k-point, among the states within 0.1 eV of the edge.", "The moments are held in their order, which a real crystal may have lost at 300 K. Another order, even of nearly the same energy, can halve or double a heavy mass.", "The remaining notes are on the crystal's structure and ground state.", "r²SCAN can choose the wrong magnetic order, or give one to a crystal that really has none."], "caution": "Some of these results are doubtful; see the notes after them.", "structure": {"cell": {"a": 4.628, "b": 4.621, "c": 10.051, "beta": 115.57}, "sites": [["Cu", "2a", 0, 0.2395, 0], ["Fe", "2a", 0.3345, 0.265, 0.3287], ["I", "2a", 0.6729, 0.2383, 0.666], ["O", "2a", 0.0213, 0.4251, 0.8263], ["O", "2a", 0.3331, 0.0559, 0.506], ["O", "2a", 0.3922, 0.4795, 0.1738], ["O", "2a", 0.6296, 0.0315, 0.8158], ["O", "2a", 0.7087, 0.4381, 0.5085], ["O", "2a", 0.9711, 0.0532, 0.1666]], "relaxed_in": "r²SCAN", "starting_structure": "a calculated one from the Alexandria database"}, "values": {"electron_mass_mₑ": 12, "electron_masses_by_direction_mₑ": {"at 12° from [10−1]": 6.7, "along b": 15, "at 31° from [101]": 32}, "electron_density_of_states_mass_mₑ": 13, "effective_density_of_conduction_states_at_300_K_per_cm3": 1.1e+21, "distance_to_the_next_conduction_band_of_its_spin_eV": 0.0, "hole_mass_mₑ": 8.4, "hole_masses_by_direction_mₑ": {"at 19° from the normal to the ab plane": 6.2, "at 19° from a": 8.0, "along b": 14}, "hole_density_of_states_mass_mₑ": 8.0, "effective_density_of_valence_states_at_300_K_per_cm3": 5.6e+20, "distance_to_the_next_valence_band_of_its_spin_eV": 0.0}, "ground_state": {"method": "r²SCAN", "program": "dft", "energy_above_hull_meV_per_atom": 19, "magnetic_order": "antiferromagnetic"}, "notes_on_the_results": {"notes": ["The gap of these bands, 0.70 eV, is well under HSE06's, 2.75, but HSE06 can overstate the gaps of such compounds, so either may be the nearer.", "The magnetic cell is twice as large as the crystal's primitive cell. That folds the bands, so the next band can be the same one, brought from another wavevector.", "The remaining notes are on the crystal's structure and ground state.", "The crystal's relaxation began in space group P4_2nm with 18 atoms in the primitive cell, and didn't keep that symmetry.", "Against the structure on which the magnetic orders were first compared, the lowest one's relaxation strains the crystal by up to 2.2% and shifts atoms by up to 0.15 Å.", "Without a U, the gap in r²SCAN of a compound with moments on an open d shell can be several times too narrow."], "on_the_method": {"known_error": "We have no test on magnets or on bands as narrow as its electrons' and holes', whose masses depend strongly on the functional, and whose real carriers often hop as small polarons."}}, "run_times": {"this_property": ["r²SCAN single point with band energies, 6 runs (36 atoms, 128 k-points, spin-polarised): from 2.5 min (bands at 44 k-points) to 14 min (bands at 320 k-points) on 16 vCPUs, summing to 40 min.", "BoltzTraP2, band interpolation and Boltzmann transport (36 atoms, 16 bands, 381 irreducible k-points): 6 s on 4 vCPUs (Intel Xeon).", "Together these used 11 vCPU-hours."]}}